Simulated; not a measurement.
{"formula": "Ca2InRuO6", "space_group": "P2_1/c", "property": "band gap and magnetic moments under pressure", "method": {"name": "r²SCAN, from cells of slightly less and more volume with the shape and atoms relaxed, at 0 K", "program": "dft", "known_error": "In our tests of r²SCAN on nine mostly stiff crystals without moments, the gap's dE/d ln V was on average 1.0 eV from the measured one and its dE/dP 7 meV per GPa, though a soft crystal's error per GPa can be many times that, and those tests say nothing of a magnet's slopes."}, "notes": ["The remaining notes are on the crystal's structure and ground state.", "r²SCAN can choose the wrong magnetic order, or give one to a crystal that really has none."], "caution": "Some of these results are doubtful; see the notes after them.", "values": {"gap_slope_with_pressure_meV_per_GPa": 1.9, "gap_slope_with_log_volume_eV": -0.3, "least_direct_gap_slope_with_log_volume_eV": -0.33, "log_moment_slope_with_log_volume": 0.09, "hydrostatic_bulk_modulus_GPa": 163}, "structure": {"cell": {"a": 5.462, "b": 5.677, "c": 9.534, "beta": 124.8}, "sites": [["Ca", "4e", 0.2644, 0.0587, 0.7486], ["In", "2a", 0, 0, 0], ["Ru", "2d", 0.5, 0, 0.5], ["O", "4e", 0.1575, 0.039, 0.2628], ["O", "4e", 0.2611, 0.6884, 0.0516], ["O", "4e", 0.3756, 0.2138, 0.0585]], "relaxed_in": "r²SCAN", "starting_structure": "a calculated one from the Alexandria database"}, "ground_state": {"method": "r²SCAN", "program": "dft", "energy_above_hull_meV_per_atom": 0, "band_gap_eV": 1.23, "magnetic_order": "antiferromagnetic"}, "notes_on_the_results": {"notes": ["With 2% less and more volume (steps of 0.02 in ln V), and the shape and atoms relaxed, in the same magnetic order, the pressure changes by +3.41 and −3.12 GPa, which is a bulk modulus of 163 GPa. Each 1% of volume changes a by 0.37%, b by 0.27% and c by 0.35%, and the angles too.", "The r²SCAN gap changes by +5 meV when squeezed and by −7 meV when stretched, so dE/d ln V is −0.30 eV and dE/dP is 1.9 meV per GPa.", "The least direct gap changes by +6 meV when squeezed and by −8 meV when stretched, so its dE/d ln V is −0.33 eV and its dE/dP is 2.0 meV per GPa.", "The integral of the spin density's size, which is 0.30 μB per atom, changes by −0.19% when squeezed and by +0.18% when stretched, so d ln m/d ln V is 0.09.", "A slope of under 1 eV in the volume is within the method's error, so even its sign is unsure.", "The remaining notes are on the crystal's structure and ground state.", "Without a U, the gap in r²SCAN of a compound with moments on an open d shell can be several times too narrow.", "The ground state leaves out spin–orbit coupling, which is strong on Ru, and can change or remove the moments, and with them the order and any gap."]}, "run_times": {"this_property": ["r²SCAN relaxation in a fixed cell, 9 runs (40 atoms, 96 k-points, spin-polarised): from 78 s (2 steps) to 1.9 min (4 steps) on 16 vCPUs (AMD EPYC), summing to 14 min.", "r²SCAN single point with band energies, 3 runs (40 atoms, 96 k-points, bands at 55 k-points, spin-polarised): 82 s to 1.9 min each on 16 vCPUs (AMD EPYC), summing to 4.8 min.", "Together these used 5.1 vCPU-hours."]}}